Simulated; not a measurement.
{"formula": "MgHgSeS", "space_group": "R3m", "property": "dielectric response", "method": {"name": "r²SCAN perturbation theory for the field, and r²SCAN+rVV10 finite displacements for the vibrations, at 0 K", "program": "dft", "known_error": "In our tests against measurements, in r²SCAN, electronic permittivities of main-group and closed-shell compounds were typically 4% too high (65 crystals), and static ones under 20 were 4% off (85, mostly measured at room temperature)."}, "notes": ["In our tests on crystals that have gaps under 1.5 eV and no Pb or Bi, the electronic permittivity was up to 40% off.", "The indices and the reflectance, at normal incidence, hold well below the gap and above the vibrations, and the polarisability is by Clausius and Mossotti's relation. A single permittivity is a mean over directions, and the single index and the reflectance follow from the mean electronic permittivity. The principal indices are listed lowest first, and the birefringence is their spread.", "Tensors have x along a and y in the plane of a and b, and a Born tensor is that of the atom at its site's listed position, with a row for each direction of the field.", "The listed frequencies are harmonic, at Γ and transverse, with each degenerate set given once. Stability away from Γ wasn't calculated.", "The static permittivity is for a cell that keeps its shape, so it leaves out any part from a piezoelectric strain.", "The values leave out spin–orbit coupling.", "The remaining notes are on the crystal's structure and ground state.", "Without spin–orbit coupling, a narrow gap in r²SCAN+rVV10 of a compound of Sb, Te, Hg or Tl can be too wide as well as too narrow."], "caution": "Some of these results are doubtful; see the notes after them.", "values": {"static_permittivity": 12.4, "electronic_permittivity": 6.6, "ionic_permittivity": 5.76, "refractive_index": 2.57, "principal_refractive_indices": [2.437, 2.632, 2.632], "birefringence": 0.195, "reflectance_below_the_gap": 0.193, "electronic_polarisability_Å3_per_formula_unit": 16.0, "static_permittivity_tensor": [[13.5, 0, 0], [0, 13.5, 0], [0, 0, 10.2]], "electronic_permittivity_tensor": [[6.93, 0, 0], [0, 6.93, 0], [0, 0, 5.94]], "born_charges_e": [{"site": "Mg", "mean": 2.0, "tensor": [[1.84, 0, 0], [0, 1.84, 0], [0, 0, 2.32]]}, {"site": "Hg", "mean": 2.58, "tensor": [[2.77, 0, 0], [0, 2.77, 0], [0, 0, 2.19]]}, {"site": "Se", "mean": -2.45, "tensor": [[-2.61, 0, 0], [0, -2.61, 0], [0, 0, -2.15]]}, {"site": "S", "mean": -2.13, "tensor": [[-2.01, 0, 0], [0, -2.01, 0], [0, 0, -2.36]]}], "infrared_active_frequencies_cm-1": [38, 129, 146, 251, 272, 318], "permittivity_that_each_adds": [1.69, 0.4, 1.85, 0.39, 0.62, 0.82], "other_optical_frequencies_cm-1": [], "highest_polar_longitudinal_frequency_cm-1": 348}, "structure": {"cell": {"a": 4.172, "c": 20.421}, "sites": [["Mg", "3a", 0, 0, 0], ["Hg", "3a", 0, 0, 0.4888], ["Se", "3a", 0, 0, 0.8739], ["S", "3a", 0, 0, 0.3639]], "relaxed_in": "r²SCAN+rVV10", "starting_structure": "a calculated one from the Alexandria database"}, "ground_state": {"method": "r²SCAN+rVV10", "program": "dft", "energy_above_hull_meV_per_atom": 99, "magnetic_order": "none"}, "notes_on_the_results": {"notes": ["The least direct gap is only 0.75 eV in r²SCAN, whose gaps are usually too narrow, so the electronic permittivity and the figures that follow from it may be too large. In our tests r²SCAN's ε∞ was 7% above measurement in GaAs, but 29% in Cu₂O, whose band edge has d states.", "Of the 5.76 that the ions add to the mean permittivity, 1.85 comes from the vibration at 146 cm⁻¹ (kinetic energy 76% Se and 21% Hg), 1.69 from that at 38 cm⁻¹ (45% S, 35% Mg and 20% Hg) and 0.82 from that at 318 cm⁻¹ (56% Mg and 44% S). The polar vibrations' mean frequency, weighted by what each adds and taken over inverse squares, is 66 cm⁻¹.", "The lowest optical vibration's kinetic energy is 45% S, 35% Mg and 20% Hg, and the highest one's 56% Mg and 44% S."]}, "run_times": {"this_property": ["r²SCAN+rVV10 finite-difference Γ-point phonons with their ground state, 2 runs (4 atoms): 36 s (392 k-points) and 77 s (1,372 k-points) on 16 vCPUs (AMD EPYC).", "r²SCAN DFPT permittivity and Born charges with their ground state (4 atoms, 392 k-points, further k-points of its own for the field's response): 20 s on 16 vCPUs (AMD EPYC).", "Together these used 35 vCPU-minutes."]}}